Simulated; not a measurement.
{"formula": "WSeS", "space_group": "P-6m2", "property": "vacancy", "of": {"defect": "S vacancy", "charge": 0}, "method": {"name": "r²SCAN+rVV10 supercell, relaxed in a fixed cell", "program": "our DFT code", "known_error": "In 25 pure metals the vacancy's energy was 0.3 eV from the measured one on average and up to 1.1 eV off, and five vacancies other than O's in compounds with a gap were 0.2 to 1.1 eV too low; no alloy or metallic compound was checked, and of magnetic compounds only two oxides, whose O vacancies were 0.3 and 0.9 eV too high."}, "notes": ["It is in a supercell of 72 atoms that repeats every 11.2 Å.", "In the compound the chemical potential of S is at most its element's, and wherever it is lower, the vacancy costs less by as much.", "Only the neutral defect was calculated, though in a crystal with a gap a charged one may cost less.", "The values leave out spin–orbit coupling.", "The remaining notes are on the crystal's structure and ground state.", "With spin–orbit coupling a gap in r²SCAN+rVV10 is usually too narrow, so it needn't be nearer the real one than the gap without."], "caution": "The crystal's structure or ground state is in some doubt; see the notes after the results.", "structure": {"cell": {"a": 3.232, "c": 12.826}, "sites": [["W", "1a", 0, 0, 0], ["W", "1d", "1/3", "2/3", 0.5], ["Se", "2g", 0, 0, 0.3682], ["S", "2h", "1/3", "2/3", 0.1203]], "relaxed_in": "r²SCAN+rVV10", "starting_structure": "a calculated one from the Alexandria database"}, "values": {"formation_energy_with_its_atom_put_in_its_element_eV": 3.57, "the_same_with_no_atom_moved_eV": 3.75, "element_as": "orthorhombic S₈ (space group Fddd)", "change_of_net_moment_muB": 0.0}, "ground_state": {"method": "r²SCAN+rVV10", "program": "our DFT code", "energy_above_hull_meV_per_atom": 13, "magnetic_order": "none"}, "repeats": [{"of": "a vacancy", "report": ["Vacancy of S, by VASP in r²SCAN+rVV10, with the atoms where our DFT code left them: 3.57 eV, against orthorhombic S₈ (space group Fddd). VASP was run without spin, since the first relaxation ended with no moment, so it doesn't check the moment.", "It ran on the relaxation's k-points, where it gave 3.56 eV, and takes the first calculation's correction for finer ones. Its own bands weren't checked for crowding by electrons or holes.", "The repeat keeps the first calculation's atoms and supercell, so it doesn't show whether a lower form was missed, or test the supercell's size."]}], "notes_on_the_results": {"notes": ["Relaxing moves the nearest atoms: 3 W by 0.03 Å inwards on average.", "The crystal's gap in r²SCAN+rVV10 is 0.84 eV, and the vacancy leaves no level deep in it, and no free electrons or holes. Its empty levels lie down to about 0.2 eV under the conduction band, and its filled levels lie in the valence band or near it, so any electrons that it frees lie that low, which doesn't rule out a deep donor.", "A learned potential (PET-OMat) gave DFT its first guess, and found no other low minimum by pushing the atoms around this vacancy.", "The remaining notes are on the crystal's structure and ground state.", "The crystal's relaxation began in space group P3m1 with 6 atoms in the primitive cell, and ended within 0.03 Å of the higher symmetry of space group P-6m2.", "At its size, the gap in r²SCAN+rVV10 is typically 20 to 40% too narrow, by our tests, and can be under half the real one."]}, "run_times": {"this_property": ["The learned potential PET-OMat, relaxations of a supercell with a vacancy (71 atoms, 1 defect position): 58 s on 16 vCPUs (AMD EPYC).", "Our DFT code, r²SCAN+rVV10 relaxation in a fixed cell, 2 runs (2×2×2 k-mesh): 30 s (72 atoms, 4 steps) and 40 s (71 atoms, 6 steps) on 16 vCPUs (AMD EPYC).", "Our DFT code, r²SCAN+rVV10 single point, 4 runs (71 atoms): from 20 s (2×2×2 k-mesh) to 85 s (48 k-points) on 16 vCPUs (AMD EPYC), summing to 3.2 min.", "Our DFT code, r²SCAN+rVV10 single point, 2 runs (6 atoms): 9 s (96 k-points) and 12 s (576 k-points) on 4 vCPUs (AMD EPYC).", "Together these used 86 vCPU-minutes.", "Its runs, timed or not, include those on the perfect crystal, but not any shared ones behind its element's energy."]}}